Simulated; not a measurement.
{"title": "B in place of Ga, by its depth in H-covered GaN(000-1)", "sort": "surface segregation", "process": "epitaxy on GaN from the vapour, or its doping, pretreatment or contamination", "equation": "B (deep) + Ga (shallow) → B (shallow) + Ga (deep)", "surface": "H-covered GaN(000-1): the face that ends in N. Three top atoms in four bear H.", "series": [{"series": "surface segregation, as the dopant changes (its sublattice: cation sites; crystal: GaN; face: (000-1); cover: H; with one top atom in four uncovered)", "what_changes": "the dopant", "here": "B"}, {"series": "surface segregation, as the face changes (dopant: B; its sublattice: cation sites; crystal: GaN; cover: H)", "what_changes": "the face", "here": "(000-1), with one top atom in four uncovered"}, {"series": "surface segregation, as the crystal changes (dopant: B; its sublattice: cation sites; face: (000-1); cover: H; with one top atom in four uncovered)", "what_changes": "the crystal", "here": "GaN"}], "method": {"slab": "The slab has 10 atomic layers, and was built at the bulk's r²SCAN+rVV10 lattice constants. Its lowest two layers are held, as is the underside's ending of H on three dangling bonds in four and NH₃ on the fourth. The top's reconstruction and cover were chosen, and weren't tested against others. The dopant was relaxed from the lattice's sites. No other form, such as an interstitial, was searched for. For this record DFT relaxed all but the 45 held atoms of the slab's 150 (Ga₅₉BN₆₃H₂₇), in a periodic cell of 11.01 by 11.01 Å at 120° (1.05 nm²) that is 27.5 Å high.", "dft": "Plane-wave PAW DFT in our DFT code, with a cutoff of 510 eV (around which the plane waves fade out), a 2×2 mesh of k-points shifted from Γ by 0.5 and 0.5 of a step, Gaussian smearing of 0.02 eV and a dipole correction. Structures were converged on r²SCAN+rVV10's own forces, to 0.03 eV/Å unless a doubt says otherwise, by our optimiser, in which a learned potential only chooses the next point. Each energy is then a single point with a search for lower electronic states, magnetic ones included. The values in HSE06-D3(BJ), rev-vdW-DF2, RPBE and ωB97M-V are such single points on r²SCAN+rVV10's structures, and not those methods' own minima or saddles. RPBE has no dispersion term, so can put a state that dispersion binds, as it does a large adsorbed molecule, far too high.", "search": "Each slab was relaxed by DFT from the built lattice, with no search for rebuilt forms, so a lower form may exist."}, "known_errors": ["This sort of step missed our check against measurements. Against 6 measured segregation enthalpies on Si(001) and Ge(001), r²SCAN+rVV10 was off by 0.29 eV on average (53% of their mean size), and too low in 4. On the same structures the error was 0.30 eV (53%) in HSE06-D3(BJ), 0.26 eV (47%) in rev-vdW-DF2, 0.28 eV (51%) in RPBE. Of 9 differences over 0.3 eV between those cases, r²SCAN+rVV10 had the right sign in 8, and was off by 0.39 eV (72%) on average. The references are all one laboratory's, from growth that may not have reached equilibrium, and no compound was checked.", "On our structures, mostly of non-metals, VASP's single points repeated 133 of r²SCAN+rVV10's barriers to 0.008 eV on average (1% of their mean size), and 159 reaction energies to 0.012 eV (1%). A finer k-mesh moved such values by under 0.01 eV on average (under 1%), and by 0.17 eV at most.", "Segregation energies can depend more on the k-mesh than that average, where the dopant gives a carrier. A dopant can also give its carrier to the surface's own states, and its energy then needn't have levelled off by the deep reference's layer.", "Energies are electronic ones, extrapolated to no smearing, with no zero-point, thermal or entropy terms and no spin–orbit coupling. They hold for this slab and coverage, and the slab's size wasn't varied for this case."], "values": [{"quantity": "segregation energy to the second atomic layer", "definition": "The neutral slab's energy with the B atom there, less that with it in the sixth atomic layer, so it's negative where the shallower site is favoured. There is one B atom to 105 Å² of the face, so neither state is the dilute bulk's. Where a layer has several such sites, the lowest counts.", "eV": {"r²SCAN+rVV10": -0.86, "HSE06-D3(BJ)": -0.95, "rev-vdW-DF2": -0.83, "RPBE": -0.84, "ωB97M-V": -0.88}, "agreement": "The slab's 4 methods with dispersion agree on the sign, and span 0.12 eV, or 14% of r²SCAN+rVV10's value. RPBE, without dispersion, has the same sign as r²SCAN+rVV10."}, {"quantity": "segregation energy to the fourth atomic layer", "definition": "As for the value before, at this site.", "eV": {"r²SCAN+rVV10": -0.07, "HSE06-D3(BJ)": -0.09, "rev-vdW-DF2": -0.07, "RPBE": -0.07, "ωB97M-V": -0.08}, "agreement": "The slab's 4 methods with dispersion agree on the sign, and span 0.02 eV. RPBE, without dispersion, has the same sign as r²SCAN+rVV10."}], "states": {"about": "All of these are r²SCAN+rVV10's, unless a key names another method. An atom's number is its place in the cell, and a bonded neighbour is any atom within about 1.3 times the sum of the covalent radii, which at a saddle can be a mere contact. A slab's gap and edges are those of the whole thin slab at its k-points, surface states and underside included, so they aren't the material's own. Those points omit Γ, so they can overstate even the slab's gap, and serve only to compare states. The dipole is the whole cell's, and is positive where its positive end is on top.", "each": [{"state": "B in the second atomic layer", "formula": "Ga₅₉BN₆₃H₂₇", "forms_relaxed_by_dft": 2, "bonded_neighbours_Å": {"B18": "N30 1.57, N8 1.64, N5 1.64, N4 1.64"}, "bader_charges_e": {"B18": 2.24}, "gap_eV": {"r²SCAN+rVV10": 3.02, "HSE06-D3(BJ)": 3.73}, "band_edges_from_the_vacuum_eV": {"r²SCAN+rVV10": {"highest_filled": -4.45, "lowest_empty": -1.44}, "HSE06-D3(BJ)": {"highest_filled": -4.91, "lowest_empty": -1.17}}, "dipole_e_Å": 0.16, "positions_Å": "N4 4.43 1.86 19.00; N5 2.14 3.18 19.00; N8 4.43 4.50 19.00; B18 3.67 3.18 18.40; N30 3.67 3.18 16.83"}, {"state": "B in the fourth atomic layer", "formula": "Ga₅₉BN₆₃H₂₇", "forms_relaxed_by_dft": 2, "bonded_neighbours_Å": {"B41": "N53 1.65, N31 1.65, N27 1.65, N30 1.69"}, "bader_charges_e": {"B41": 2.2}, "gap_eV": {"r²SCAN+rVV10": 3.0, "HSE06-D3(BJ)": 3.7}, "band_edges_from_the_vacuum_eV": {"r²SCAN+rVV10": {"highest_filled": -4.35, "lowest_empty": -1.34}, "HSE06-D3(BJ)": {"highest_filled": -4.8, "lowest_empty": -1.09}}, "dipole_e_Å": 0.23, "positions_Å": "N27 1.05 1.83 16.55; N30 3.41 3.18 16.54; N31 1.05 4.53 16.55; B41 1.82 3.18 15.99; N53 1.83 3.18 14.34"}, {"state": "B in the sixth atomic layer", "formula": "Ga₅₉BN₆₃H₂₇", "forms_relaxed_by_dft": 2, "bonded_neighbours_Å": {"B66": "N52 1.66, N56 1.66, N53 1.67, N78 1.67"}, "bader_charges_e": {"B66": 2.19}, "gap_eV": {"r²SCAN+rVV10": 3.0, "HSE06-D3(BJ)": 3.7}, "band_edges_from_the_vacuum_eV": {"r²SCAN+rVV10": {"highest_filled": -4.35, "lowest_empty": -1.35}, "HSE06-D3(BJ)": {"highest_filled": -4.79, "lowest_empty": -1.1}}, "dipole_e_Å": 0.24, "positions_Å": "N52 4.45 1.82 13.97; N53 2.10 3.18 13.97; N56 4.45 4.53 13.97; B66 3.67 3.18 13.40; N78 3.67 3.18 11.74"}]}, "run_times": ["r²SCAN+rVV10 relaxation in our DFT code, with the learned potential PET-MAD choosing the steps, 6 runs (150 atoms): 90 to 186 s each on 16 vCPUs (AMD EPYC).", "r²SCAN+rVV10 single point in our DFT code, with a search for lower electronic states, 6 runs (150 atoms): 127 to 402 s each on 16 vCPUs (AMD EPYC, Intel Xeon).", "rev-vdW-DF2 single point in our DFT code, with a search for lower electronic states, 3 runs (150 atoms): 99 to 216 s each on 16 vCPUs (AMD EPYC, Intel Xeon).", "RPBE single point in our DFT code, with a search for lower electronic states, 3 runs (150 atoms): 97 to 183 s each on 16 vCPUs (AMD EPYC, Intel Xeon).", "HSE06-D3(BJ) single point in our DFT code, with a search for lower electronic states, 3 runs (150 atoms): 951 to 1,499 s each on 16 vCPUs (AMD EPYC, AMD EPYC 9755, Intel Xeon).", "ωB97M-V single point in our DFT code, with a search for lower electronic states, 3 runs (150 atoms): 2,862 to 4,241 s each on 16 vCPUs (AMD EPYC, AMD EPYC 9755)."]}